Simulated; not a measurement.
{"formula": "PrAuPb", "space_group": "P6_3/mmc", "property": "Mössbauer parameters", "of": {"nucleus": "197Au"}, "method": {"name": "r²SCAN", "program": "our DFT code", "known_error": "Those of linear gold(I) were 11 to 38% too small, and those of square-planar gold(III) up to 1.9 mm/s off, most of all where the measured one is near zero."}, "notes": ["Spin–orbit coupling is left out, which can move the gradients at and beside Au and Pb. In our tests it moved some heavy elements' by next to nothing, and Bi's in Bi₂Se₃ by over half.", "The line was fitted to shifts from −1.47 to +2.45 mm/s, so one outside that range may be further off.", "The remaining notes are on the crystal's structure and ground state.", "A real form can lie above another if it is made at high pressure or temperature. DFT can also misrank two forms, as r²SCAN puts rutile above anatase, and hcp Co above bcc.", "Pr is calculated as trivalent, with its 4f electrons held in the core, so their moment and levels are left out. Its PAW file is pslibrary's, regenerated with an added f projector that was set by agreement with VASP.", "The ground state's values with spin–orbit coupling are our DFT code's without it, plus the changes that VASP finds in r²SCAN, since our DFT code can't add it with our PAW files that hold 4f electrons in the core."], "structure": {"cell": {"a": 4.817, "c": 8.023}, "sites": [["Pr", "2a", 0, 0, 0], ["Au", "2c", "1/3", "2/3", 0.25], ["Pb", "2d", "1/3", "2/3", 0.75]], "relaxed_in": "r²SCAN", "starting_structure": "a calculated one from the Materials Project"}, "values": {"sites": {"Au": {"isomer_shift_mm_per_s": null, "quadrupole_splitting_mm_per_s": 2.29, "Vzz_1e21_V_per_m2": 21.6, "asymmetry": 0, "Vzz_axis": "along c"}}}, "ground_state": {"method": "r²SCAN", "program": "our DFT code", "energy_above_hull_meV_per_atom": 133, "magnetic_order_without_4f_moments": "none"}, "notes_on_the_results": {"notes": ["The parameters are for atoms at rest. Velocities are for the γ ray of 77.3 keV. The splitting has the sign of eQVzz, for the ground level's tabulated quadrupole moment Q of +547 mb (Stone, IAEA, INDC(NDS)-0833, 2021).", "At Au the isomer shift comes out as +3.28 mm/s.", "By Löwdin's projections in our DFT code, Au's d orbitals hold 9.66 electrons, and dxy + dx²−y² − (dxz + dyz)/2 − dz² is −0.08, with z along the axis of Vzz. These counts move charge from anions to cations, so they compare only between sites with like neighbours, and to about 0.03 electron. A positive imbalance makes Vzz more positive, but uneven p orbitals, which aren't counted, often outweigh it.", "The isomer shift is against a source in Pt, from the density at the nucleus by a straight line that is fitted to the measured shifts of 12 sites. It misses those by nearly a fifth of their range, so the shift isn't given as a value. Any hyperfine field from the 4f moments of Pr is left out.", "The remaining notes are on the crystal's structure and ground state.", "The crystal lies 133 meV per atom above another structure of this formula, one built by analogy with a form of GdAuPb, in space group F-43m."]}, "run_times": {"this_property": ["Our DFT code, r²SCAN single point with electric field gradients (6 atoms, 2,890 k-points): 62 s on 4 vCPUs (Intel Xeon).", "Our DFT code, r²SCAN single point with electric field gradients on a coarser k-mesh as a check (6 atoms, 1,352 k-points): 18 s on 4 vCPUs (Intel Xeon).", "Our DFT code, r²SCAN single point (6 atoms, 700 k-points): 16 s on 4 vCPUs (AMD EPYC).", "Together these used 6.4 vCPU-minutes."]}}